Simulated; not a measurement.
{"formula": "RbKCoCl4", "space_group": "P2_1/m", "property": "relaxed structure and formation energy", "method": {"name": "r²SCAN+U+rVV10 (U = 2.3 eV on Co)", "program": "dft", "known_error": "On oxides and halides with a U in our tests, it missed measured formation enthalpies by 0.03 eV per atom and volumes by 2% on average. Its competing phases and elements may have used any of our builds. Put on one zero, their energies agreed within 0.13 meV per atom in nine of ten, but about one magnetic run in fifty ended in another state."}, "notes": ["A learned potential took the relaxation's first steps, and DFT finished it. No distortion of lower symmetry was looked for, except any that an order of spins or orbitals brings, so the crystal may be unstable against one.", "The hull is built from a list of measured and predicted phases of these elements, in the same method. Most of those were relaxed by a learned potential and then loosely by DFT, which in a few left the potential's cell as it was.", "The energies of the metals with a U, and of O₂, F₂ and Cl₂, each have a shift that is fitted to measured formation enthalpies.", "A label such as Cl1 counts that element's sites, in the structure's order.", "The formation energy is relative to bcc Rb, bcc K, Co's fitted energy and Cl₂'s fitted energy.", "Our list of phases has no other structure of this formula, so none was compared.", "Its gap is called direct or indirect in the zone of the magnetic cell, which is twice as large as the crystal's primitive cell and folds its bands.", "In our tests on five chlorides and bromides, the gap in r²SCAN with a U was up to 1.5 eV too narrow.", "r²SCAN+U+rVV10 can choose the wrong magnetic order, or give one to a crystal that really has none."], "caution": "Some of these results are doubtful; see the notes after them.", "structure": {"cell": {"a": 6.708, "b": 6.968, "c": 9.116, "beta": 110.07}, "sites": [["Rb", "2e", 0.1999, 0.25, 0.4182], ["K", "2e", 0.2974, 0.25, 0.9606], ["Co", "2e", 0.7067, 0.25, 0.7932], ["Cl", "2e", 0.8843, 0.25, 0.0553], ["Cl", "2e", 0.9189, 0.25, 0.6469], ["Cl", "4f", 0.5165, 0.4953, 0.2639]], "relaxed_in": "r²SCAN+U+rVV10 (U = 2.3 eV on Co)", "before_relaxation": {"source": "a calculated one from the Alexandria database", "space_group": "P2_1/m", "cell": {"a": 7.146, "b": 7.216, "c": 9.081, "beta": 108.48}, "sites": [["Rb", "2e", 0.2173, 0.25, 0.4274], ["K", "2e", 0.285, 0.25, 0.9523], ["Co", "2e", 0.7217, 0.25, 0.8029], ["Cl", "2e", 0.8961, 0.25, 0.0576], ["Cl", "2e", 0.9151, 0.25, 0.6479], ["Cl", "4f", 0.4875, 0.5056, 0.251]]}}, "values": {"formation_energy_eV_per_atom": -1.755, "energy_above_hull_meV_per_atom": 4, "band_gap_eV": 3.66, "gap_is_direct": false, "least_direct_gap_eV": 3.69, "density_g_per_cm3": 2.7, "volume_Å3_per_atom": 28.59, "magnetic_order": "antiferromagnetic", "kind_of_order_is_decided_in_this_method": true, "net_moment_μB_per_formula_unit": 0.0, "dimensions_of_bonding": 3, "is_polar": false, "nearest_neighbours_Å": {"Co–Cl": 2.26, "K–Cl": 3.1, "Rb–Cl": 3.26}, "neighbours": {"Rb": "8 Cl at 3.26 to 3.58 Å", "K": "9 Cl (6 at 3.10 to 3.26 and 3 at 3.68 to 3.73 Å) and 2 Co at 3.57 and 3.73 Å", "Co": "4 Cl (3 at 2.26 and 1 at 2.27 Å) [CoCl₄ tetrahedron, angles 103 to 114°]", "Cl1": "1 Co at 2.27 Å, 4 K (1 at 3.17, 2 at 3.68 and 1 at 3.73 Å) and 1 Rb at 3.26 Å", "Cl2": "1 Co at 2.26 Å, 1 K at 3.10 Å and 3 Rb (1 at 3.26 and 2 at 3.58 Å)", "Cl3": "1 Co at 2.26 Å, 2 K at 3.15 and 3.26 Å and 2 Rb at 3.37 and 3.38 Å"}, "shortest_distances_of_other_pairs_Å": {"Rb–Co": 3.91}, "lowest_mixture_of_other_formulas": [{"formula": "KCoCl3", "space_group": "Pnma", "share_of_atoms": 0.476, "formation_energy_eV_per_atom": -1.556, "structure_is_by_analogy": true}, {"formula": "Rb3CoCl5", "space_group": "I4/mcm", "share_of_atoms": 0.429, "formation_energy_eV_per_atom": -1.879, "structure_is_from": "the Materials Project"}, {"formula": "KCl", "space_group": "Fm-3m", "share_of_atoms": 0.095, "formation_energy_eV_per_atom": -2.232, "structure_is_from": "the Materials Project"}], "energy_above_that_mixture_meV_per_atom": 4}, "notes_on_the_results": {"notes": ["The lowest orders that were compared lie within 1 meV per magnetic atom of each other, so in this method the crystal would order only below about 10 K, if at all, unless other pairs of spins couple more strongly.", "Occupations of the d shells' natural orbitals, out of 1 for each spin, with U = 2.3 eV on Co: Co, majority 1.00 × 5 and minority 0.99 × 2, 0.12, 0.11 × 2.", "The electrons with a U may settle in several states, and this is the lowest that a search found in this cell."]}, "run_times": {"relaxation_and_ground_state": ["The learned potential PET-OMat, first guess at the structure, which DFT may not use (14 atoms): 9 s on 4 vCPUs (AMD EPYC).", "r²SCAN+U+rVV10 single point, 8 runs (14 atoms, 24 k-points): from 16 s (light settings) to 40 s (spin-polarised) on 4 vCPUs (Intel Xeon), summing to 3.9 min.", "r²SCAN+U+rVV10 single point, 19 runs (spin-polarised): from 6 s (28 atoms, 9 k-points, light settings) to 66 s (28 atoms, 48 k-points) on 16 vCPUs, summing to 6.2 min.", "r²SCAN+U+rVV10 search for the lowest filling of the orbitals (14 atoms, 6 k-points, spin-polarised, light settings): 2.4 min on 4 vCPUs (Intel Xeon).", "r²SCAN+U+rVV10 search for the lowest filling of the orbitals (28 atoms, 9 k-points, spin-polarised, light settings): 18 s on 16 vCPUs (AMD EPYC).", "r²SCAN+U+rVV10 relaxation, 2 runs (14 atoms, 24 k-points, spin-polarised): 13 s (2 steps) and 24 s (8 steps) on 16 vCPUs (Intel Xeon).", "r²SCAN+U+rVV10 single point with band energies, 2 runs (28 atoms, 48 k-points, spin-polarised): 70 s (bands at 104 k-points) and 2.1 min (bands at 95 k-points) on 16 vCPUs.", "Together these used 3.2 vCPU-hours."]}}